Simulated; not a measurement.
{"formula": "C4H9NO4S", "space_group": "Pc", "property": "spin–orbit splittings at the band edges", "method": {"name": "r²SCAN with spin–orbit coupling", "program": "dft", "known_error": "In our tests on 11 semiconductors with no atom heavier than tellurium, r²SCAN's split-off energies were typically 5% under the measured ones (in Carrier and Wei, arXiv:cond-mat/0403409), while its gaps are usually too narrow, and its spin splittings have had only one test against measurement (Sakano et al., arXiv:1205.3005)."}, "notes": ["The bands, and so the gap, were made self-consistent with spin–orbit coupling, with no atom moved.", "Coordinates of k are in the reciprocal axes of the conventional cell.", "The remaining notes are on the crystal's structure and ground state.", "In a crystal of molecules, the gap in r²SCAN+rVV10 was typically 35 to 45% narrower than by G₀W₀ in our tests."], "structure": {"cell": {"a": 6.781, "b": 4.778, "c": 12.152, "beta": 117.74}, "sites": [["C", "2a", 0, 0.0154, 0], ["C", "2a", 0.1924, 0.1767, 0.5185], ["C", "2a", 0.6147, 0.1656, 0.2205], ["C", "2a", 0.8113, 0.0177, 0.7419], ["H", "2a", 0.0575, 0.1479, 0.0826], ["H", "2a", 0.2977, 0.3577, 0.7655], ["H", "2a", 0.3454, 0.1835, 0.8967], ["H", "2a", 0.3687, 0.4611, 0.3983], ["H", "2a", 0.4361, 0.4712, 0.1199], ["H", "2a", 0.5527, 0.3327, 0.8787], ["H", "2a", 0.7605, 0.1486, 0.6592], ["H", "2a", 0.8617, 0.1121, 0.494], ["H", "2a", 0.9502, 0.1128, 0.2507], ["O", "2a", 0.2317, 0.37, 0.5978], ["O", "2a", 0.2991, 0.1406, 0.4591], ["O", "2a", 0.5019, 0.1363, 0.2737], ["O", "2a", 0.579, 0.3591, 0.136], ["N", "2a", 0.3898, 0.3545, 0.8608], ["S", "2a", 0.9029, 0.2555, 0.871]], "relaxed_in": "r²SCAN+rVV10", "starting_structure": "a measured one from the Crystallography Open Database"}, "values": {"r²SCAN_gap_without_the_coupling_eV": 4.39, "r²SCAN_gap_with_the_coupling_eV": 4.39, "valence_top_at": "Γ", "conduction_bottom_at": "zone-boundary point k = (0.5, 0.5, 0)", "valence_spin_splitting_meV": 0, "valence_spin_splitting_coefficient_α_eV_Å": "under 0.05", "conduction_spin_splitting_meV": 0, "conduction_spin_splitting_coefficient_α_eV_Å": "under 0.05"}, "ground_state": {"method": "r²SCAN+rVV10", "program": "dft", "energy_above_hull_meV_per_atom": 98, "magnetic_order": "none"}, "notes_on_the_results": {"notes": ["Without the coupling, neither edge is a threefold level that lies clear of the other bands, so no split-off energy is given.", "Spins at the valence edge: the band's two branches lie within 1 meV of each other. Near Γ they have no splitting that is linear in k, or one with a coefficient under 0.05 eV Å.", "Spins at the conduction edge: the band's two branches lie within 1 meV of each other. Near the zone-boundary point k = (0.5, 0.5, 0) they have no splitting that is linear in k, or one with a coefficient under 0.05 eV Å.", "The remaining notes are on the crystal's structure and ground state.", "Its volume ends 5% smaller than in the measured structure from which it began. The calculation leaves out thermal and zero-point expansion."]}, "run_times": {"this_property": ["r²SCAN single point (38 atoms, 32 k-points): 13 s on 4 vCPUs (AMD EPYC).", "r²SCAN single point (38 atoms, 120 k-points): 9 s on 16 vCPUs (AMD EPYC).", "r²SCAN single point with band energies, 2 runs (38 atoms, 32 k-points): 11 s (bands at 19 k-points) and 16 s (bands at 85 k-points) on 16 vCPUs (AMD EPYC).", "r²SCAN+SOC single point with band energies (38 atoms, 32 k-points, with a search for the band edges over many further k-points): 63 s on 16 vCPUs (AMD EPYC).", "Together these used 27 vCPU-minutes."]}}